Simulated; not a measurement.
{"film": "amorphous InGaZnO₄ of low density (5.24 g/cm³)", "defect": "one added Cl", "method": "Plane-wave PAW DFT in our DFT code, at the one k-point (¼, ¼, ¼) and at the film's own fixed lattice. r²SCAN found the structures, with the middle of a smooth cutoff at 330 eV in the searches and then at 540 eV. HSE06, DD-PBE0 and HISS are single points at those structures, at 510 eV. DD-PBE0 has 1/ε∞ = 0.307 of exact exchange, by the film's calculated ε∞, and HISS is a double range-separated hybrid. An even number of electrons was relaxed without spin, and then tested for a lower magnetic state in r²SCAN, but not in the hybrids. \"HSE06, relaxed\" is no single point, but has each structure converged again in HSE06. At each charge DFT relaxed starting structures about the site. Where a first round of those gave a form of the wanted sort, with an even number of electrons, a learned potential proposed more. The lowest form of that sort was taken, which needn't be the lowest in the cell. Where hops were searched, it then settled, step by step, into any lower minimum that it reaches with its charge kept, either over less than 0.2 eV or, if that minimum is no hop away, by a way no higher than its lowest hop. The film wasn't annealed about it. Only the ion Cl⁻ was searched, between the film's atoms or in the place of an O that it pushes out. The first starts lay within about 3.5 Å of the chosen O, and were followed wherever they relaxed to. A formation energy has the Fermi level at the same method's conduction edge, counts Cl from ½Cl₂ at rest, and has Kumagai and Oba's correction for a charge's images. A site that has no such form, as one that traps nothing, has no value. Two sites that lead to one form count once. Each quantity is over the sites that have it in all the methods shown, if there are at least four, and a method that lacks over a fifth of its sites isn't shown. Any groups are by the metals about the defect's anion, or for a level or a filling about the O that was taken out.", "film's_making": "The film is modelled by 8 cubic, periodic and stoichiometric cells of 168 atoms, with no surface and no hydrogen of their own. A learned potential cooled each from a melt, at 10 K/ps from 1,900 to 700 K, in a swollen box that it then released, which left it less dense, with wider voids. r²SCAN relaxed the cells to zero pressure, though a cube keeps a shear stress of about 1 GPa, and aged them: it put a vacancy (neutral, and +2) or a proton at each O, or a hydride beside each metal atom, relaxed, undid that and relaxed again, and kept any form that was over 0.04 eV lower with no O–O or metal–metal bond. A wider search can still find lower ones. A sputtered or ALD film isn't made so, and its structure may differ.", "known_errors": {"levels": "At 30 sites of ten such defects in three compositions, r²SCAN's search was repeated with up to twice the starts and other random shakes. Of their 55 forms, 51 kept their energy within 0.05 eV. The other four differed by 0.3 to 0.5 eV (20 to 35% of r²SCAN's mean gap), two each way, so a search can miss a lower form. In cells four times as large, relaxed again in r²SCAN at the lower cutoff and with no new search, 55 formation energies moved by 0.13 eV, and 39 levels by 0.12 (root mean squares; both about 9% of that gap). Those of charged added O, of two holes and of two trapped electrons moved by up to 0.5. At the same structures, 16 r²SCAN levels differed in VASP by 0.04 eV, and 47 formation energies by 0.08 (root mean squares; 3 and 6% of that gap)."}, "lab_check": {"levels": "No energy or level of this defect in an amorphous film was compared with a measurement, so those and their trends with composition are unchecked. In crystals, the enthalpies of making ZnCl₂, GaCl₃ and InCl₃ from their metals' oxides and Cl₂, with O₂ given off, were compared with measured ones, at 298 K and with r²SCAN's harmonic modes. HSE06's were 0.06 eV off for each Cl (a root mean square; 25% of these small enthalpies), within our bar of 0.2 eV, r²SCAN's 28%, DD-PBE0's 24% and HISS's 9%. HSE06's changes between metals were off by 12% of the measured changes, within our bar of 50%. None has dispersion, which would lower these open crystals, so errors may cancel there. HSE06's gap of amorphous InGaZnO₄ is 21% under measured ones, and DD-PBE0's and HISS's are 8 to 9% over."}, "density_g/cm³": 5.24, "sites": "8 in 8 cells, each an O that was chosen at random, apart from its cell's others", "of_which_had_their_hops_searched,_and_so_could_settle_lower": 7, "mean_gap_eV": {"r²SCAN": 1.39, "HSE06": 2.52, "DD-PBE0": 3.78, "HISS": 3.4, "HSE06, relaxed": 2.58}, "the formation energy at charge −1, in eV": {"sites": 7, "mean": {"r²SCAN": -1.53, "HSE06": -1.43, "DD-PBE0": -2.0, "HISS": -1.91, "HSE06, relaxed": -1.46}, "standard_deviation": {"r²SCAN": 0.2, "HSE06": 0.22, "DD-PBE0": 0.21, "HISS": 0.22, "HSE06, relaxed": 0.22}, "least": {"r²SCAN": -1.87, "HSE06": -1.82, "DD-PBE0": -2.37, "HISS": -2.3, "HSE06, relaxed": -1.86}, "most": {"r²SCAN": -1.31, "HSE06": -1.18, "DD-PBE0": -1.76, "HISS": -1.65, "HSE06, relaxed": -1.2}}}